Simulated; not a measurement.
{"formula": "Au", "space_group": "Fm-3m", "property": "dilute substitutional solute", "of": {"solute": "Ta"}, "method": {"name": "r²SCAN supercell, relaxed in a fixed cell and corrected for its strain", "program": "dft", "known_error": "In pure non-magnetic metals, plain r²SCAN missed 22 measured heats of solution by 0.13 eV on average and up to 0.5, 32 changes of volume by 0.6 Å³ and up to 3.8, with transition metals' the worst, and 18 bindings with a vacancy by 0.07 eV and up to 0.2, and all three heats at saturation were 0.3 to 0.7 eV too high."}, "notes": ["One atom of Ta took the place of one of Au in a supercell of 48 atoms that repeats every 10.1 Å, and the atoms were relaxed in the fixed cell.", "No site between the atoms was calculated. Each relaxation kept its starting symmetry, so a lower form with less would have been missed. Zero-point motion and the entropy of vibrations are left out.", "The values leave out spin–orbit coupling."], "values": {"replaces": "Au", "heat_of_solution_from_its_element_eV": 0.23, "heat_of_solution_at_saturation_eV": 0.54, "change_of_volume_Å3_per_solute_atom": 0.1, "strongest_binding_with_a_neighbouring_vacancy_eV": -0.15}, "structure": {"cell": {"a": 4.124}, "sites": [["Au", "4a", 0, 0, 0]], "relaxed_in": "r²SCAN", "starting_structure": "a measured one from the Crystallography Open Database"}, "ground_state": {"method": "r²SCAN", "program": "dft", "energy_above_hull_meV_per_atom": 0, "magnetic_order": "none"}, "notes_on_the_results": {"notes": ["Its heat of solution is 0.23 eV, counted from bcc Ta (space group Im-3m). At saturation the heat is 0.54 eV, with a chemical potential, counted from the element at 0 K, of −0.31 eV for Ta, in equilibrium with solid TaAu₄ from Alexandria. That heat depends on how stable solid TaAu₄ really is, for which only a predicted structure was used. The higher that is, the less dissolves.", "Relaxing moves the nearest atoms: 12 Au by 0.05 Å inwards on average. By the cell's stress and the host's bulk modulus, each atom of Ta would hardly change the crystal's volume, by 0.1 Å³. The Ta has next to no moment.", "Its binding energy with a vacancy of Au at 2.92 Å is −0.15 eV, so they repel. There the Ta moves 0.03 Å away from the empty site. That is counted from the solute and the vacancy in cells of their own, with every cell corrected for its strain."]}, "run_times": {"this_property": ["Choice of a supercell: 2 s on 16 vCPUs (AMD EPYC).", "r²SCAN single point, 3 runs (1 atom, 8,640 k-points): 40 to 45 s each on 4 vCPUs (AMD EPYC), summing to 2.2 min.", "r²SCAN single point, 5 runs: from 1.7 min (48 atoms, 3×3×3 k-mesh, spin-polarised) to 6.8 min (47 atoms, 180 k-points) on 16 vCPUs (AMD EPYC), summing to 18 min.", "r²SCAN relaxation in a fixed cell, 6 runs (3×3×3 k-mesh): from 43 s (48 atoms, 3 steps) to 1.9 min (47 atoms, 5 steps) on 16 vCPUs (AMD EPYC), summing to 7.0 min.", "Together these used 6.7 vCPU-hours.", "Its runs, timed or not, include those on the perfect crystal, but not any shared ones behind its elements' energies and its competing phases."]}}